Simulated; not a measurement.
{"formula": "CdSe", "space_group": "F-43m", "property": "relaxed structure and ground state", "method": {"name": "BEEF-vdW", "program": "VASP 6.6.1", "in_general": "The crystal is relaxed with density functional theory in VASP, a plane-wave PAW code, using BEEF-vdW, a nonlocal van der Waals functional that was trained on molecules, solids and surfaces, with spin. DFT starts from a learned potential's guess (PET-MAD or PET-OMat) where that lies near the starting structure, and from the starting structure too where the guess goes far. A few collinear magnetic orders are tried wherever a moment survives, and the relaxation keeps the starting symmetry unless such an order lowers it. All this is at 0 K, for perfectly ordered crystals, without zero-point energy, spin–orbit coupling or a Hubbard U. VASP gives the energies, forces and stresses, and our own optimiser moves the atoms and the cell, with the stress corrected for the finite cutoff."}, "structure": {"cell": {"a": 6.248}, "sites": [["Cd", "4a", 0, 0, 0], ["Se", "4c", 0.25, 0.25, 0.25]], "relaxed_in": "BEEF-vdW", "starting_structure": "a calculated one from the Materials Project", "before_relaxation": {"space_group": "F-43m", "cell": {"a": 6.141}, "sites": [["Cd", "4a", 0, 0, 0], ["Se", "4c", 0.25, 0.25, 0.25]]}}, "values": {"volume_Å3_per_atom": 30.49, "density_g_per_cm3": 5.21, "formation_energy_eV_per_atom": -0.629, "band_gap_eV": 0.5, "least_direct_gap_eV": 0.5, "magnetic_order": "none"}, "notes_on_the_results": {"notes": ["Relaxed CdSe: space group F-43m, 2 atoms in the primitive cell, 30.49 Å³ per atom, 5.21 g/cm³", "Neighbours: Cd has 4 Se at 2.71 Å [CdSe₄ tetrahedron]. Se has 4 Cd at 2.71 Å.", "Formation energy: −0.629 eV per atom, from hcp Cd (space group P6_3/mmc) and trigonal Se (space group P3_121).", "Magnetism: no moments survive from a start with parallel spins.", "Band gap (BEEF-vdW): 0.50 eV, direct, at Γ."]}, "run_times": {"this_calculation": ["VASP, BEEF-vdW single point, 3 runs (2 atoms): from 14 s (4×4×4 k-mesh, spin-polarised, light settings) to 20 s (1,024 k-points) on 16 vCPUs, summing to 48 s.", "The learned potential PET-OMat, finite-difference Hessian to precondition DFT's relaxation (2 atoms): 8 s on 4 vCPUs (Intel Xeon).", "VASP, BEEF-vdW relaxation (2 atoms, 6×6×6 k-mesh, 3 steps): 29 s on 16 vCPUs (Intel Xeon).", "VASP, BEEF-vdW single point with band energies (2 atoms, 7×7×7 k-mesh, bands at 74 k-points): 37 s on 16 vCPUs (Intel Xeon).", "Together these used 31 vCPU-minutes."]}}